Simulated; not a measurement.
{"material": "amorphous Si₀.₆Mg₀.₄O₁.₆ on Si", "family": "amorphous insulators on silicon, germanium and other cubic channels", "design": {"channel": "Si", "host": "Si", "guest": "Mg", "share": 0.4, "nitrogen": 0}, "what": "one periodic stack of amorphous Si₀.₆Mg₀.₄O₁.₆ and Si(001), with two interfaces", "formula": "Mg20O96Si118", "method": "A stack is periodic, with two abrupt interfaces on Si(001), and has no native oxide, interlayer, hydrogen or fixed charge. The insulator has just enough extra anions to take the electrons of the faces' cut bonds. The insulator was melted and quenched between the faces by the learned potential PET-MAD, with every mass set to 25 u, under restraints that keep the channel whole, its back bonds free of anions, the anions apart and the film unpolarised. Then r²SCAN relaxed it for up to about eight steps at one k-point, with the channel's inner planes held, and lined up the two sides by the potentials at their atoms. The insulator's edges are medians over 6 cells of the glass alone, which PET-MAD quenched and r²SCAN relaxed. They are from PBE0 with 1/ε∞ of exact exchange, in one snapshot of PET-MAD's zero-point and 300 K vibrations. The channel's edges are HSE06's at r²SCAN's lattice, with the valence edge raised as spin–orbit coupling raises r²SCAN's. The code is our DFT code, but for the channel's lattice and spin–orbit shift and the glass's ε∞, which are VASP's.", "check_against_measurements": {"summary": "This method failed its check, against internal photoemission from one group on 12 channels and photoemission from seven groups on silicon. Between channels, a change in the insulator's conduction edge over the channel's valence edge was 0.68 eV off (root mean square), where 0.5 was allowed and predicting no change gives 0.70. A change of insulator was 0.69 eV off for electrons, against 0.64, and 0.87 for holes, against 0.92. Without silica, both were about twice as far off as predicting no change. Against internal photoemission, the conduction edges of insulators other than silica lay 0.5 eV too low on silicon, on average, and 0.5 eV too high on germanium. Barriers for holes were 0.7 eV too high on average, and Al₂O₃'s and HfO₂'s on silicon 0.9 to 2.3 eV too high. Nine of the alloy channels weren't compared, SiGe among them. The channel's gap, which the barrier for electrons subtracts, is unchecked, as are the density, the permittivity and the bonds.", "properties": {}}, "caveats": ["The potential feels no long-range field, and it sets where the ions near the interface end up, and so the interface's dipole. Melting eight pairs again in r²SCAN moved their mean barriers by up to 0.7 eV, and the standard errors leave that out.", "A stack has a gap if r²SCAN gives it over 0.3 eV at its one k-point. The others are averaged in, and the mean is unsound if they are the majority.", "By our own rule, a cell is partly crystallised if its cations' strongest Bragg peak is over half a perfect crystal's. Glassy ones have 0.15 to 0.4 of it, and some lie between.", "The hybrid's gaps of these glasses can miss those of real films by about 2 eV either way. Silica's is 9.9 eV against a measured 8.9 (Afanas'ev and Stesmans, 2000)."], "against_photoemission": "This very pair wasn't compared. In the check's Si₀.₆Hf₀.₄O₂ on Si, the insulator's conduction edge over the channel's valence edge is 0.28 eV above one group's measured value, and the barrier for holes is 1.22 eV above one group's measured value. In the check's SiO₂ on Si, the insulator's conduction edge over the channel's valence edge is 0.11 eV below the median of 3 series of measurements (whose values span 0.2 eV), and the barrier for holes is 1.13 eV above the median of 5 series of measurements (whose values span 0.5 eV). This design may miss by another amount.", "this_stack": {"electron_barrier_ev": 2.427, "hole_barrier_ev": 4.46, "r2scan_gap_at_one_k_point_ev": 1.103}, "mean_of_all_stacks": {"electron_barrier_ev": 2.216, "hole_barrier_ev": 4.671, "percent_with_a_gap": 100.0}, "partly_crystallised": false, "strongest_bragg_peak_of_the_cations": 0.173, "mean_atom_of_the_channel_faces": {"bonds_to_insulator_anions": 2.0, "bonds_to_insulator_cations": 0.062, "bonds_along_the_face": 0.0, "share_with_under_four_bonds": 0.0}, "largest_force_left_ev_angstrom": 0.043, "quench_ps": 13.8, "structure_from_learned_potential": {"lattice_angstrom": [[10.88, 0.0, 0.0], [0.0, 10.88, 0.0], [0.0, 0.0, 31.645]], "sites_fractional": [["Si", 0.9796, 0.9752, 0.4239], ["Si", 0.2696, 0.2734, 0.4331], ["Si", 0.0105, 0.5145, 0.4281], ["Si", 0.2173, 0.7194, 0.4297], ["Si", 0.5147, 0.0262, 0.4333], ["Si", 0.7239, 0.2285, 0.4303], ["Si", 0.4761, 0.4813, 0.4344], ["Si", 0.7854, 0.7582, 0.431], ["Si", 0.1248, 0.3717, 0.3885], ["Si", 0.3748, 0.1292, 0.389], ["Si", 0.1264, 0.8691, 0.385], ["Si", 0.3707, 0.6201, 0.3891], ["Si", 0.6185, 0.3752, 0.3894], ["Si", 0.8699, 0.1256, 0.3871], ["Si", 0.6221, 0.8687, 0.3939], ["Si", 0.8756, 0.6211, 0.3837], ["Si", 0.9988, 0.2489, 0.3449], ["Si", 0.2518, 0.0013, 0.3451], ["Si", 0.9999, 0.7484, 0.3419], ["Si", 0.2483, 0.4977, 0.3443], ["Si", 0.4982, 0.2509, 0.3442], ["Si", 0.7441, 0.9945, 0.3457], ["Si", 0.4984, 0.7491, 0.347], ["Si", 0.7448, 0.4961, 0.3444], ["Si", 0.125, 0.125, 0.3008], ["Si", 0.375, 0.375, 0.3008], ["Si", 0.125, 0.625, 0.3008], ["Si", 0.375, 0.875, 0.3008], ["Si", 0.625, 0.125, 0.3008], ["Si", 0.875, 0.375, 0.3008], ["Si", 0.625, 0.625, 0.3008], ["Si", 0.875, 0.875, 0.3008], ["Si", 0.0, 0.0, 0.2578], ["Si", 0.25, 0.25, 0.2578], ["Si", 0.0, 0.5, 0.2578], ["Si", 0.25, 0.75, 0.2578], ["Si", 0.5, 0.0, 0.2578], ["Si", 0.75, 0.25, 0.2578], ["Si", 0.5, 0.5, 0.2578], ["Si", 0.75, 0.75, 0.2578], ["Si", 0.125, 0.375, 0.2149], ["Si", 0.375, 0.125, 0.2149], ["Si", 0.125, 0.875, 0.2149], ["Si", 0.375, 0.625, 0.2149], ["Si", 0.625, 0.375, 0.2149], ["Si", 0.875, 0.125, 0.2149], ["Si", 0.625, 0.875, 0.2149], ["Si", 0.875, 0.625, 0.2149], ["Si", 0.0, 0.25, 0.1719], ["Si", 0.25, 0.0, 0.1719], ["Si", 0.0, 0.75, 0.1719], ["Si", 0.25, 0.5, 0.1719], ["Si", 0.5, 0.25, 0.1719], ["Si", 0.75, 0.0, 0.1719], ["Si", 0.5, 0.75, 0.1719], ["Si", 0.75, 0.5, 0.1719], ["Si", 0.125, 0.125, 0.1289], ["Si", 0.375, 0.375, 0.1289], ["Si", 0.125, 0.625, 0.1289], ["Si", 0.375, 0.875, 0.1289], ["Si", 0.625, 0.125, 0.1289], ["Si", 0.875, 0.375, 0.1289], ["Si", 0.625, 0.625, 0.1289], ["Si", 0.875, 0.875, 0.1289], ["Si", 0.0008, 0.998, 0.0843], ["Si", 0.2543, 0.2495, 0.0892], ["Si", 0.0022, 0.497, 0.0867], ["Si", 0.2523, 0.752, 0.0846], ["Si", 0.5046, 0.9918, 0.088], ["Si", 0.7474, 0.2561, 0.0846], ["Si", 0.5014, 0.4982, 0.0838], ["Si", 0.7579, 0.745, 0.0855], ["Si", 0.1469, 0.3866, 0.0472], ["Si", 0.3748, 0.1183, 0.0494], ["Si", 0.1215, 0.8674, 0.0393], ["Si", 0.3819, 0.6307, 0.0415], ["Si", 0.6244, 0.3757, 0.0368], ["Si", 0.8756, 0.1313, 0.0434], ["Si", 0.6375, 0.8777, 0.0448], ["Si", 0.8831, 0.6173, 0.0412], ["Si", 0.0304, 0.248, 0.0113], ["Si", 0.2345, 0.0191, 0.0043], ["Si", 0.0227, 0.7166, 0.9952], ["Si", 0.2459, 0.5225, 0.9975], ["Si", 0.5132, 0.2125, 0.004], ["Si", 0.7365, 0.0218, 0.0002], ["Si", 0.5356, 0.735, 0.0023], ["Si", 0.7411, 0.5214, 0.9939], ["O", 0.8932, 0.378, 0.6228], ["Mg", 0.1408, 0.5958, 0.5972], ["O", 0.9124, 0.9704, 0.5431], ["Mg", 0.6627, 0.8289, 0.8345], ["O", 0.2367, 0.9883, 0.6293], ["O", 0.0128, 0.6223, 0.8039], ["Si", 0.87, 0.6452, 0.8213], ["Mg", 0.1493, 0.4288, 0.6743], ["O", 0.2294, 0.3805, 0.8015], ["O", 0.9491, 0.1527, 0.5989], ["O", 0.1364, 0.8262, 0.8159], ["O", 0.2551, 0.6185, 0.8129], ["O", 0.468, 0.3348, 0.7084], ["O", 0.3705, 0.3781, 0.448], ["O", 0.5321, 0.5986, 0.5727], ["O", 0.6163, 0.7618, 0.6272], ["O", 0.1733, 0.312, 0.5548], ["O", 0.8641, 0.1789, 0.6768], ["O", 0.5117, 0.6056, 0.9039], ["Si", 0.0427, 0.9692, 0.5176], ["O", 0.3379, 0.4988, 0.7432], ["O", 0.8827, 0.1645, 0.8363], ["O", 0.5445, 0.0427, 0.6406], ["O", 0.9875, 0.1413, 0.9083], ["Si", 0.9751, 0.1394, 0.7973], ["O", 0.0858, 0.0536, 0.8118], ["O", 0.4963, 0.3132, 0.888], ["O", 0.5876, 0.6871, 0.8087], ["O", 0.7935, 0.9676, 0.9588], ["O", 0.2998, 0.9939, 0.8399], ["Si", 0.323, 0.4991, 0.7945], ["O", 0.7415, 0.5466, 0.6094], ["Si", 0.656, 0.6602, 0.5925], ["Mg", 0.5309, 0.7396, 0.68], ["O", 0.6246, 0.1199, 0.9915], ["O", 0.1769, 0.768, 0.5972], ["Si", 0.1408, 0.3415, 0.7615], ["O", 0.418, 0.1936, 0.7754], ["O", 0.7707, 0.998, 0.611], ["O", 0.8018, 0.539, 0.7937], ["O", 0.8892, 0.0922, 0.7593], ["O", 0.9572, 0.755, 0.953], ["O", 0.6949, 0.4313, 0.8683], ["Mg", 0.2963, 0.8288, 0.7221], ["O", 0.9863, 0.2529, 0.5092], ["O", 0.6414, 0.6327, 0.9893], ["O", 0.8782, 0.8738, 0.4384], ["Si", 0.8605, 0.4815, 0.5873], ["Mg", 0.4077, 0.5385, 0.5283], ["O", 0.4377, 0.9979, 0.476], ["Mg", 0.8991, 0.714, 0.5316], ["O", 0.0827, 0.2752, 0.6552], ["O", 0.1317, 0.0748, 0.5378], ["O", 0.8604, 0.6068, 0.8721], ["O", 0.0968, 0.5938, 0.6633], ["Si", 0.446, 0.9127, 0.5188], ["O", 0.2517, 0.4515, 0.6209], ["Mg", 0.82, 0.8132, 0.7363], ["O", 0.1608, 0.7002, 0.7424], ["Mg", 0.4273, 0.282, 0.8283], ["Si", 0.4829, 0.0189, 0.6866], ["O", 0.3136, 0.2124, 0.6152], ["O", 0.3088, 0.8842, 0.5395], ["Si", 0.2251, 0.7663, 0.5261], ["O", 0.1203, 0.1242, 0.9864], ["O", 0.5508, 0.9736, 0.8252], ["Si", 0.6338, 0.2885, 0.8708], ["Si", 0.8814, 0.2199, 0.8832], ["O", 0.7861, 0.6931, 0.477], ["Si", 0.5616, 0.6857, 0.759], ["O", 0.4379, 0.829, 0.8788], ["O", 0.3073, 0.0064, 0.9592], ["O", 0.7759, 0.2934, 0.4731], ["O", 0.5914, 0.0531, 0.7203], ["O", 0.6582, 0.7516, 0.7278], ["Mg", 0.381, 0.0524, 0.599], ["O", 0.2324, 0.2753, 0.7268], ["Si", 0.0964, 0.1935, 0.9376], ["Mg", 0.7171, 0.0551, 0.6676], ["O", 0.426, 0.8844, 0.6844], ["O", 0.1091, 0.6198, 0.4427], ["O", 0.8266, 0.7831, 0.8099], ["Si", 0.3583, 0.1233, 0.9314], ["Si", 0.1421, 0.8763, 0.6284], ["O", 0.1334, 0.6175, 0.9864], ["Si", 0.1271, 0.2163, 0.5194], ["O", 0.2632, 0.7689, 0.4747], ["O", 0.7892, 0.4925, 0.9449], ["Si", 0.1412, 0.6953, 0.7937], ["O", 0.3692, 0.1172, 0.6954], ["Mg", 0.9278, 0.5313, 0.7495], ["O", 0.2295, 0.1928, 0.9153], ["Mg", 0.4393, 0.502, 0.6149], ["Si", 0.8183, 0.4783, 0.8947], ["Si", 0.1995, 0.9592, 0.8035], ["O", 0.4968, 0.7952, 0.9573], ["O", 0.0303, 0.2701, 0.7834], ["O", 0.2616, 0.9578, 0.7593], ["O", 0.4278, 0.2222, 0.9612], ["Si", 0.466, 0.4835, 0.7163], ["O", 0.5755, 0.5296, 0.7485], ["Si", 0.8845, 0.3569, 0.4998], ["Mg", 0.5769, 0.1022, 0.7813], ["O", 0.6247, 0.1247, 0.4457], ["Mg", 0.1972, 0.1333, 0.6641], ["O", 0.5143, 0.7903, 0.5081], ["O", 0.9653, 0.5812, 0.5744], ["O", 0.403, 0.3929, 0.5654], ["O", 0.1355, 0.8232, 0.6785], ["Mg", 0.4296, 0.4601, 0.9153], ["O", 0.4449, 0.0721, 0.8943], ["O", 0.3079, 0.4615, 0.9577], ["O", 0.9487, 0.4659, 0.4724], ["O", 0.7332, 0.7295, 0.5561], ["O", 0.0766, 0.8203, 0.522], ["O", 0.0719, 0.0669, 0.7026], ["O", 0.9164, 0.3665, 0.8866], ["Mg", 0.6204, 0.9213, 0.5956], ["O", 0.6688, 0.7938, 0.8954], ["O", 0.2487, 0.6251, 0.54], ["O", 0.443, 0.4601, 0.8201], ["O", 0.5024, 0.9928, 0.5576], ["O", 0.0753, 0.4461, 0.734], ["Si", 0.9482, 0.2475, 0.6383], ["O", 0.0018, 0.9226, 0.6184], ["O", 0.0366, 0.0155, 0.4695], ["O", 0.6131, 0.241, 0.8232], ["Mg", 0.8146, 0.821, 0.9289], ["Mg", 0.6225, 0.5076, 0.8133], ["O", 0.5219, 0.5384, 0.4791], ["O", 0.4296, 0.7198, 0.742], ["Si", 0.2849, 0.3336, 0.5886], ["Si", 0.9307, 0.068, 0.7092], ["O", 0.9371, 0.6882, 0.7179], ["Si", 0.4348, 0.9634, 0.8578], ["O", 0.2104, 0.2235, 0.4771], ["O", 0.8241, 0.4126, 0.5426], ["Si", 0.0739, 0.6978, 0.6977], ["Si", 0.9067, 0.0099, 0.5936], ["O", 0.4741, 0.5573, 0.6724], ["O", 0.0313, 0.3076, 0.9625], ["Si", 0.3769, 0.2301, 0.7288], ["Mg", 0.6304, 0.6679, 0.5052], ["O", 0.7374, 0.2128, 0.8983], ["Si", 0.5299, 0.7482, 0.909], ["O", 0.841, 0.9531, 0.6994]]}, "structure_after_r2scan": {"lattice_angstrom": [[10.88, 0.0, 0.0], [0.0, 10.88, 0.0], [0.0, 0.0, 31.645]], "sites_fractional": [["Si", 0.9786, 0.9755, 0.4226], ["Si", 0.2697, 0.2761, 0.4314], ["Si", 0.0102, 0.5166, 0.4265], ["Si", 0.2166, 0.7206, 0.4273], ["Si", 0.5141, 0.0293, 0.4317], ["Si", 0.7237, 0.2297, 0.4286], ["Si", 0.4756, 0.4834, 0.4318], ["Si", 0.784, 0.7601, 0.4294], ["Si", 0.1235, 0.3725, 0.3878], ["Si", 0.3738, 0.1306, 0.388], ["Si", 0.1257, 0.8709, 0.384], ["Si", 0.3704, 0.622, 0.3876], ["Si", 0.6189, 0.3764, 0.3884], ["Si", 0.8701, 0.1266, 0.3865], ["Si", 0.6203, 0.8697, 0.3938], ["Si", 0.8742, 0.6223, 0.3829], ["Si", 0.9988, 0.249, 0.3442], ["Si", 0.2521, 0.0019, 0.3442], ["Si", 0.9998, 0.7485, 0.3414], ["Si", 0.2479, 0.4977, 0.3436], ["Si", 0.4984, 0.2514, 0.3435], ["Si", 0.744, 0.9942, 0.3455], ["Si", 0.4991, 0.7502, 0.3461], ["Si", 0.7454, 0.4963, 0.3435], ["Si", 0.125, 0.125, 0.3008], ["Si", 0.375, 0.375, 0.3008], ["Si", 0.125, 0.625, 0.3008], ["Si", 0.375, 0.875, 0.3008], ["Si", 0.625, 0.125, 0.3008], ["Si", 0.875, 0.375, 0.3008], ["Si", 0.625, 0.625, 0.3008], ["Si", 0.875, 0.875, 0.3008], ["Si", 0.0, 0.0, 0.2578], ["Si", 0.25, 0.25, 0.2578], ["Si", 0.0, 0.5, 0.2578], ["Si", 0.25, 0.75, 0.2578], ["Si", 0.5, 0.0, 0.2578], ["Si", 0.75, 0.25, 0.2578], ["Si", 0.5, 0.5, 0.2578], ["Si", 0.75, 0.75, 0.2578], ["Si", 0.125, 0.375, 0.2149], ["Si", 0.375, 0.125, 0.2149], ["Si", 0.125, 0.875, 0.2149], ["Si", 0.375, 0.625, 0.2149], ["Si", 0.625, 0.375, 0.2149], ["Si", 0.875, 0.125, 0.2149], ["Si", 0.625, 0.875, 0.2149], ["Si", 0.875, 0.625, 0.2149], ["Si", 0.0, 0.25, 0.1719], ["Si", 0.25, 0.0, 0.1719], ["Si", 0.0, 0.75, 0.1719], ["Si", 0.25, 0.5, 0.1719], ["Si", 0.5, 0.25, 0.1719], ["Si", 0.75, 0.0, 0.1719], ["Si", 0.5, 0.75, 0.1719], ["Si", 0.75, 0.5, 0.1719], ["Si", 0.125, 0.125, 0.1289], ["Si", 0.375, 0.375, 0.1289], ["Si", 0.125, 0.625, 0.1289], ["Si", 0.375, 0.875, 0.1289], ["Si", 0.625, 0.125, 0.1289], ["Si", 0.875, 0.375, 0.1289], ["Si", 0.625, 0.625, 0.1289], ["Si", 0.875, 0.875, 0.1289], ["Si", 0.0007, 0.9987, 0.0841], ["Si", 0.2529, 0.2506, 0.0892], ["Si", 0.0004, 0.4979, 0.0869], ["Si", 0.252, 0.7522, 0.0843], ["Si", 0.5027, 0.9936, 0.0877], ["Si", 0.7471, 0.2561, 0.0841], ["Si", 0.5008, 0.4992, 0.0836], ["Si", 0.7558, 0.7459, 0.0852], ["Si", 0.1439, 0.3867, 0.0474], ["Si", 0.3734, 0.1212, 0.0488], ["Si", 0.12, 0.8672, 0.0385], ["Si", 0.3807, 0.6297, 0.0408], ["Si", 0.6226, 0.3775, 0.0357], ["Si", 0.8732, 0.1296, 0.0424], ["Si", 0.6343, 0.8788, 0.0442], ["Si", 0.8813, 0.6177, 0.0411], ["Si", 0.0277, 0.2486, 0.011], ["Si", 0.2337, 0.0202, 0.0043], ["Si", 0.0201, 0.7152, 0.9948], ["Si", 0.2411, 0.521, 0.9978], ["Si", 0.5119, 0.2134, 0.003], ["Si", 0.7331, 0.0218, 0.999], ["Si", 0.5334, 0.7366, 0.0014], ["Si", 0.7391, 0.5254, 0.9933], ["O", 0.8891, 0.3801, 0.621], ["Mg", 0.1379, 0.6003, 0.5955], ["O", 0.9134, 0.9759, 0.5412], ["Mg", 0.6597, 0.827, 0.8346], ["O", 0.2368, 0.993, 0.6272], ["O", 0.0116, 0.6256, 0.8019], ["Si", 0.8688, 0.6467, 0.8198], ["Mg", 0.1503, 0.4339, 0.6728], ["O", 0.2296, 0.3852, 0.7985], ["O", 0.9494, 0.155, 0.5978], ["O", 0.1354, 0.8291, 0.8142], ["O", 0.2555, 0.6216, 0.8099], ["O", 0.4666, 0.3388, 0.7057], ["O", 0.3702, 0.3811, 0.4462], ["O", 0.5332, 0.6034, 0.5683], ["O", 0.612, 0.7653, 0.6243], ["O", 0.1721, 0.3159, 0.5532], ["O", 0.8635, 0.1833, 0.6753], ["O", 0.4977, 0.6029, 0.9038], ["Si", 0.0444, 0.9725, 0.5161], ["O", 0.3356, 0.504, 0.7393], ["O", 0.8827, 0.1685, 0.8349], ["O", 0.5445, 0.0459, 0.639], ["O", 0.9846, 0.1433, 0.9074], ["Si", 0.975, 0.143, 0.7961], ["O", 0.0854, 0.0565, 0.8101], ["O", 0.4929, 0.3157, 0.8853], ["O", 0.5871, 0.6881, 0.806], ["O", 0.7864, 0.9679, 0.9568], ["O", 0.2997, 0.9963, 0.8382], ["Si", 0.3235, 0.5031, 0.7909], ["O", 0.739, 0.5498, 0.6072], ["Si", 0.6554, 0.6644, 0.5899], ["Mg", 0.5293, 0.7438, 0.6778], ["O", 0.6217, 0.1203, 0.9895], ["O", 0.1811, 0.7702, 0.5964], ["Si", 0.1396, 0.345, 0.7592], ["O", 0.4169, 0.1971, 0.773], ["O", 0.7716, 0.9991, 0.6093], ["O", 0.801, 0.5411, 0.7916], ["O", 0.8898, 0.0966, 0.7577], ["O", 0.9508, 0.7507, 0.9527], ["O", 0.6923, 0.4337, 0.8669], ["Mg", 0.2956, 0.8325, 0.7205], ["O", 0.9857, 0.2551, 0.5075], ["O", 0.6449, 0.6414, 0.986], ["O", 0.8775, 0.8748, 0.4377], ["Si", 0.8582, 0.484, 0.5855], ["Mg", 0.4046, 0.5376, 0.5247], ["O", 0.4339, 0.0059, 0.4743], ["Mg", 0.8979, 0.7137, 0.5288], ["O", 0.0825, 0.2812, 0.6528], ["O", 0.1331, 0.0785, 0.5361], ["O", 0.8587, 0.6067, 0.8702], ["O", 0.0957, 0.5982, 0.6616], ["Si", 0.4464, 0.9195, 0.5167], ["O", 0.2496, 0.4568, 0.6185], ["Mg", 0.8191, 0.8174, 0.7355], ["O", 0.1592, 0.7046, 0.7406], ["Mg", 0.4248, 0.2867, 0.8259], ["Si", 0.4825, 0.0222, 0.6852], ["O", 0.3135, 0.2183, 0.6137], ["O", 0.3106, 0.8855, 0.537], ["Si", 0.2266, 0.7688, 0.5232], ["O", 0.1177, 0.1237, 0.9858], ["O", 0.5491, 0.9745, 0.8246], ["Si", 0.6312, 0.2909, 0.8688], ["Si", 0.879, 0.2217, 0.8823], ["O", 0.7843, 0.6925, 0.4752], ["Si", 0.5619, 0.6881, 0.7564], ["O", 0.4341, 0.8284, 0.8773], ["O", 0.3061, 0.0077, 0.9589], ["O", 0.7753, 0.2959, 0.4713], ["O", 0.5905, 0.0551, 0.7191], ["O", 0.658, 0.7556, 0.7253], ["Mg", 0.3833, 0.0592, 0.5982], ["O", 0.2314, 0.2794, 0.7242], ["Si", 0.0938, 0.1941, 0.9372], ["Mg", 0.7172, 0.0564, 0.6659], ["O", 0.4243, 0.8884, 0.6823], ["O", 0.1091, 0.6216, 0.4411], ["O", 0.8241, 0.7842, 0.8082], ["Si", 0.3561, 0.124, 0.9309], ["Si", 0.1438, 0.8797, 0.6267], ["O", 0.1319, 0.618, 0.9851], ["Si", 0.1266, 0.2198, 0.5177], ["O", 0.2646, 0.7706, 0.4722], ["O", 0.7854, 0.4939, 0.9439], ["Si", 0.1401, 0.6982, 0.7921], ["O", 0.3694, 0.1214, 0.6931], ["Mg", 0.9255, 0.5358, 0.747], ["O", 0.2268, 0.1926, 0.9146], ["Mg", 0.4366, 0.5109, 0.6113], ["Si", 0.8155, 0.4799, 0.8937], ["Si", 0.1989, 0.9621, 0.8022], ["O", 0.4901, 0.7954, 0.9565], ["O", 0.0313, 0.2726, 0.7817], ["O", 0.2602, 0.9611, 0.7577], ["O", 0.4282, 0.2248, 0.9594], ["Si", 0.4649, 0.4878, 0.7131], ["O", 0.5763, 0.5331, 0.7445], ["Si", 0.8837, 0.3591, 0.4981], ["Mg", 0.5742, 0.1036, 0.7804], ["O", 0.6253, 0.1256, 0.4442], ["Mg", 0.1964, 0.1383, 0.6618], ["O", 0.5212, 0.802, 0.5046], ["O", 0.9633, 0.5835, 0.5726], ["O", 0.4014, 0.3967, 0.5632], ["O", 0.1358, 0.8275, 0.6767], ["Mg", 0.4267, 0.4533, 0.9183], ["O", 0.4423, 0.0718, 0.8937], ["O", 0.3001, 0.4551, 0.9583], ["O", 0.9484, 0.4683, 0.4709], ["O", 0.7343, 0.7346, 0.5543], ["O", 0.0785, 0.8236, 0.5205], ["O", 0.0712, 0.0716, 0.7001], ["O", 0.9132, 0.3682, 0.8854], ["Mg", 0.6213, 0.9247, 0.5926], ["O", 0.6622, 0.7856, 0.895], ["O", 0.2484, 0.6277, 0.5376], ["O", 0.4454, 0.4621, 0.8147], ["O", 0.5011, 0.9991, 0.5559], ["O", 0.0725, 0.4487, 0.7317], ["Si", 0.9476, 0.2513, 0.6367], ["O", 0.0033, 0.9235, 0.6158], ["O", 0.0381, 0.0164, 0.4678], ["O", 0.6116, 0.245, 0.8209], ["Mg", 0.8025, 0.8133, 0.9317], ["Mg", 0.6235, 0.5082, 0.8104], ["O", 0.5204, 0.5429, 0.4763], ["O", 0.4297, 0.7221, 0.7391], ["Si", 0.2834, 0.3384, 0.5868], ["Si", 0.9302, 0.0721, 0.7076], ["O", 0.9361, 0.6937, 0.7158], ["Si", 0.433, 0.9639, 0.8573], ["O", 0.2108, 0.2274, 0.4757], ["O", 0.8228, 0.4152, 0.5408], ["Si", 0.0731, 0.7027, 0.696], ["Si", 0.9076, 0.0122, 0.5918], ["O", 0.4727, 0.5611, 0.6689], ["O", 0.0286, 0.308, 0.962], ["Si", 0.376, 0.2343, 0.7265], ["Mg", 0.6275, 0.6705, 0.5037], ["O", 0.7339, 0.2136, 0.8961], ["Si", 0.5216, 0.7448, 0.9085], ["O", 0.8411, 0.9569, 0.6979]]}, "definitions": "The barrier for holes is the channel's valence edge less the insulator's, and that for electrons is the insulator's conduction edge less the channel's. By our own rule, the glass's valence edge passes over one filled level for every 20 anions, which in oxides usually puts it 0.2 to 0.7 eV under the highest, and with nitrogen can put it further. Its conduction edge passes over up to as many empty levels that are spread over fewer than ten atoms.", "run_times": ["r²SCAN and HSE06 on the channel's crystal in our DFT code (8 atoms): 26 s on 16 vCPUs (Intel Xeon).", "melt, quench and vibrations of the glass with PET-MAD, 6 runs (117 atoms): 1,470 to 2,475 s each on 4 vCPUs (AMD EPYC, Intel Xeon).", "r²SCAN relaxation of the glass in our DFT code, 6 runs (117 atoms): 83 to 596 s each on 16 vCPUs (AMD EPYC, Intel Xeon).", "levels of the glass in our DFT code, once with HSE06 and twice with dielectric-dependent PBE0, 6 runs (117 atoms): 192 to 571 s each on 16 vCPUs (AMD EPYC, Intel Xeon).", "melt and quench of the insulator on the channel with PET-MAD, 10 runs (234 atoms): 640 to 1,475 s each on 16 vCPUs (AMD EPYC, Intel Xeon).", "r²SCAN relaxation of the stack in our DFT code, 10 runs (234 atoms): 103 to 280 s each on 16 vCPUs (AMD EPYC, Intel Xeon)."]}